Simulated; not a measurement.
{"formula": "PtHBr", "space_group": "Ama2", "property": "electric field gradients and quadrupole couplings", "method": {"name": "r²SCAN+rVV10", "program": "dft", "known_error": "In our tests on 74 crystals, 83 quadrupole couplings of various elements lay typically 10% from the measured ones, and within 25% four times in five, though small ones can be far off."}, "notes": ["The gradients are for atoms at rest. Vzz is the tensor's principal value of largest size. A coupling is the size of eQVzz/h, for the isotope's tabulated quadrupole moment Q (Stone, IAEA, INDC(NDS)-0833, 2021).", "Spin–orbit coupling is left out, which can move the gradients at and beside Pt. In our tests it moved some heavy elements' by next to nothing, and Bi's in Bi₂Se₃ by over half.", "Our tests had no ²H.", "The remaining notes are on the crystal's structure and ground state.", "In our tests on compounds of Rh, Ir, Pd, Pt or Au with oxygen or a halogen, the gap in r²SCAN+rVV10 was typically 30 to 50% narrower than HSE06's, which may itself be too wide.", "With spin–orbit coupling a gap in r²SCAN+rVV10 is usually too narrow, so it needn't be nearer the real one than the gap without."], "structure": {"cell": {"a": 3.734, "b": 15.245, "c": 3.753}, "sites": [["Pt", "4b", 0.25, 0.0613, 0], ["H", "4a", 0, 0, 0.2782], ["Br", "4b", 0.25, 0.3359, 0.3563]], "relaxed_in": "r²SCAN+rVV10", "starting_structure": "a calculated one from the Open Quantum Materials Database"}, "values": {"sites": {"Pt": {"Vzz_1e21_V_per_m2": null}, "H": {"Vzz_1e21_V_per_m2": -0.77, "asymmetry": 0.48, "isotope": "2H", "quadrupole_coupling_size_MHz": 0.053, "highest_NQR_line_MHz": 0.046}, "Br": {"Vzz_1e21_V_per_m2": -37.2, "asymmetry": 0.4, "Vzz_axis": "at 89° to its shortest bond (to Pt)", "isotope": "79Br", "quadrupole_coupling_size_MHz": 278, "highest_NQR_line_MHz": 142}}}, "ground_state": {"method": "r²SCAN+rVV10", "program": "dft", "energy_above_hull_meV_per_atom": 25, "magnetic_order": "none"}, "notes_on_the_results": {"notes": ["In 10²¹ V/m², Vzz comes out as +6.18 (asymmetry 0.13) at Pt. That isn't given as a value, since it's what is left of large parts that cancel, on which our codes have disagreed.", "By Löwdin's projections, Br's p orbital along the axis of Vzz holds 1.96 electrons, and the two across it 1.66 each on average. These counts move charge from anions to cations, so they compare only between sites with like neighbours, and to about 0.03 electron. In our tests such counts followed large changes of a gradient, but not always those of about 10%."]}, "run_times": {"this_property": ["r²SCAN+rVV10 single point with electric field gradients (6 atoms, 384 k-points): 27 s on 4 vCPUs (Intel Xeon).", "r²SCAN+rVV10 single point (6 atoms, 384 k-points): 39 s on 4 vCPUs (Intel Xeon).", "Together these used 4.4 vCPU-minutes."]}}